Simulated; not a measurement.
{"formula": "CaPtSi2", "space_group": "Cmcm", "property": "optical response and colour of a metal", "method": {"name": "r²SCAN", "program": "dft", "known_error": "In our tests on 21 metals, its reflectance near 633 nm missed the measured one by 4 percentage points in the median, but by 19 to 28 in copper, TiN and AuAl₂, and in an earlier test by 38 in VN."}, "notes": ["The spectrum is that of independent particles, without local fields or spin–orbit coupling. The free electrons' damping isn't calculated, but taken as 0.1 eV. The transitions between bands are smeared by 0.1 eV, and their lifetimes, which would smooth peaks and dips, are left out.", "A reflectance is a flat surface's at normal incidence, and the colour is that of its mirror reflection in daylight. They and ε are means over polarisations. The film is free-standing and has that mean ε, and the sunlight is AM1.5G. The sphere is far smaller than the wavelength, and a value for a range is a mean over photon energy.", "The lowest plasmon is taken as the first energy at which ε₁ rises through zero with an ε₂ under 2, or under 5 if that zero is sharp. The strongest peak of energy loss can lie far higher. Over 8 eV ε₁ often grazes zero, so the plasmon can be many eV wide, and another zero could have counted. Its energy hasn't been tested against measurement."], "caution": "The crystal's structure or ground state is in some doubt; see the notes after the results.", "values": {"unscreened_plasma_energy_of_free_electrons_eV": 3.83, "least_unscreened_plasma_energy_over_polarisations_eV": 2.77, "polarisation_of_plasmon_and_onset": "along a", "lowest_plasmon_eV": 16.37, "interband_onset_eV": null, "reflectance_percent": {"450 nm": 43, "550 nm": 44, "633 nm": 45, "650 nm": 46}, "permittivity_at_633_nm": {"ε1": 0.15, "ε2": 14}, "interband_ε2": {"0.5 eV": 25, "0.75 eV": 27, "1 eV": 29, "1.25 eV": 26, "1.5 eV": 20, "2 eV": 13, "3 eV": 12, "5 eV": 9.8}, "colour_CIELAB": {"L*": 72, "a*": 1, "b*": 1, "C*": 1}, "sunlight_absorbed_by_an_opaque_piece_percent": 48, "daylight_through_a_10_nm_film_percent": 35, "width_of_hyperbolic_range_eV": 0.0, "absorption_of_a_small_sphere_in_water_um2_per_um3": {"400 to 700 nm": 16, "700 to 1350 nm": 7.3}, "mean_interband_ε2_from_800_to_2500_nm": 26}, "structure": {"cell": {"a": 4.342, "b": 15.502, "c": 8.625}, "sites": [["Ca", "4a", 0, 0, 0], ["Ca", "4c", 0, 0.199, 0.25], ["Pt", "8f", 0, 0.3507, 0.4994], ["Si", "4c", 0, 0.4179, 0.25], ["Si", "4c", 0, 0.5695, 0.25], ["Si", "8f", 0, 0.1955, 0.6052]], "relaxed_in": "r²SCAN", "starting_structure": "a calculated one from the Alexandria database"}, "ground_state": {"method": "r²SCAN", "program": "dft", "energy_above_hull_meV_per_atom": 29, "magnetic_order": "none"}, "notes_on_the_results": {"notes": ["The free electrons' plasma energy is 3.83 eV (4.8 along a, 3.6 along b and 2.8 along c). The plasmon is given for light polarised along a, where the crystal conducts best. That polarisation's ε₁ first rises through zero at 1.59 eV, but with an ε₂ of 10 that is too damped to count as a plasmon. The lowest zero that is sharp, or has little loss, is the plasmon at 16.37 eV.", "For light polarised along a, the ε₂ of the transitions between bands is already over 1 at 0.3 eV, the lowest energy that is looked at, so no onset is given. A clear window, in which it stays under 1 just above the plasmon, is looked for only where the plasmon lies under 5 eV.", "At 633 nm, by axis, ε is 4.4 + 9.3i along a, −5.7 + 22i along b and 1.8 + 10i along c. Depending on the polarisation, it reflects 35% along a, 61% along b and 39% along c, a contrast of 25 points by the unrounded values.", "The absorption of a small sphere of it in water has no strong, clear peak between 0.5 and 5 eV, but rises to 54 μm² per μm³ by 5 eV. The sphere's plasmon needs ε₁ near −3.5 and a small ε₂.", "From 1.59 eV to 4.20 eV, ε₁ is negative for one polarisation and positive for another, and that is the widest of several such stretches. But to count as hyperbolic it has to be larger in size than ε₂ in both, and no such range is 0.05 eV wide. Within that stretch it comes nearest at 2.20 eV, where ε is 5.9 + 11i along a, −6.2 + 17i along b and 4.3 + 9.3i along c.", "The remaining notes are on the crystal's structure and ground state.", "Another structure of this formula, one from OQMD in space group Cmcm too but with its atoms arranged differently, lies 19 meV per atom below the crystal."]}, "run_times": {"this_property": ["r²SCAN single point with independent-particle optics (16 atoms, 240 k-points, 60-point k-mesh for the optics, 199 bands, k·p interpolation between the k-points): 34 s on 16 vCPUs (AMD EPYC)."]}}